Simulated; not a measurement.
{"formula": "LaTcNiSi2", "space_group": "I-4m2", "property": "optical response and colour of a metal", "method": {"name": "r²SCAN", "program": "dft", "known_error": "In our tests on 21 metals, its reflectance near 633 nm missed the measured one by 4 percentage points in the median, but by 19 to 28 in copper, TiN and AuAl₂, and in an earlier test by 38 in VN."}, "notes": ["The spectrum is that of independent particles, without local fields or spin–orbit coupling. The free electrons' damping isn't calculated, but taken as 0.1 eV. The transitions between bands are smeared by 0.1 eV, and their lifetimes, which would smooth peaks and dips, are left out.", "A reflectance is a flat surface's at normal incidence, and the colour is that of its mirror reflection in daylight. They and ε are means over polarisations. The film is free-standing and has that mean ε, and the sunlight is AM1.5G. The sphere is far smaller than the wavelength, and a value for a range is a mean over photon energy.", "r²SCAN misplaces the f levels of La, so the transitions from or to them are unreliable.", "The lowest plasmon is taken as the first energy at which ε₁ rises through zero with an ε₂ under 2, or under 5 if that zero is sharp. The strongest peak of energy loss can lie far higher. Over 8 eV ε₁ often grazes zero, so the plasmon can be many eV wide, and another zero could have counted. Its energy hasn't been tested against measurement."], "structure": {"cell": {"a": 4.111, "c": 10.273}, "sites": [["La", "2a", 0, 0, 0], ["Tc", "2c", 0, 0.5, 0.25], ["Ni", "2d", 0, 0.5, 0.75], ["Si", "4e", 0, 0, 0.3653]], "relaxed_in": "r²SCAN", "starting_structure": "a calculated one from the Open Quantum Materials Database"}, "values": {"unscreened_plasma_energy_of_free_electrons_eV": 3.74, "least_unscreened_plasma_energy_over_polarisations_eV": 3.16, "polarisation_of_plasmon_and_onset": "along c", "lowest_plasmon_eV": 15.56, "interband_onset_eV": null, "reflectance_percent": {"450 nm": 41, "550 nm": 42, "633 nm": 54, "650 nm": 55}, "permittivity_at_633_nm": {"ε1": -2.7, "ε2": 17}, "interband_ε2": {"0.5 eV": 42, "0.75 eV": 26, "1 eV": 18, "1.25 eV": 20, "1.5 eV": 22, "2 eV": 16, "3 eV": 11, "5 eV": 8.2}, "plasmonic_quality_−ε1/ε2_at_633_nm": 0.15, "colour_CIELAB": {"L*": 73, "a*": 6, "b*": 5, "C*": 8}, "sunlight_absorbed_by_an_opaque_piece_percent": 49, "daylight_through_a_10_nm_film_percent": 33, "width_of_hyperbolic_range_eV": 0.0, "absorption_of_a_small_sphere_in_water_um2_per_um3": {"400 to 700 nm": 17, "700 to 1350 nm": 6.1}, "mean_interband_ε2_from_800_to_2500_nm": 24}, "ground_state": {"method": "r²SCAN", "program": "dft", "energy_above_hull_meV_per_atom": 0, "magnetic_order": "none"}, "notes_on_the_results": {"notes": ["The free electrons' plasma energy is 3.74 eV (3.2 across c and 4.7 along c). The plasmon is given for light polarised along c, where the crystal conducts best. That polarisation's ε₁ first rises through zero at 1.35 eV, but with an ε₂ of 11 that is too damped to count as a plasmon. The lowest zero that is sharp, or has little loss, is the plasmon at 15.56 eV.", "Up to 8 eV, the mean ε₂ of the transitions between bands has local peaks of 45 at 0.4 eV, 24 at 1.7 eV and 9.5 at 6.6 eV. For light polarised along c, the ε₂ of the transitions between bands is already over 1 at 0.3 eV, the lowest energy that is looked at, so no onset is given. A clear window, in which it stays under 1 just above the plasmon, is looked for only where the plasmon lies under 5 eV.", "At 633 nm, by axis, ε is −5.0 + 19i across c and 2.0 + 14i along c. Depending on the polarisation, it reflects 59% across c and 46% along c, a contrast of 13 points.", "The absorption of a small sphere of it in water has no strong, clear peak between 0.5 and 5 eV, but rises to 45 μm² per μm³ by 5 eV. The sphere's plasmon needs ε₁ near −3.5 and a small ε₂.", "From 0.63 eV to 1.34 eV, ε₁ is negative for one polarisation and positive for another, and that is the widest of several such stretches. But to count as hyperbolic it has to be larger in size than ε₂ in both, and no such range is 0.05 eV wide. Within that stretch it comes nearest at 1.08 eV, where ε is 12 + 23i across c and −8.8 + 11i along c."]}, "run_times": {"this_property": ["r²SCAN single point with independent-particle optics (5 atoms, 864 k-points, 76 bands, k·p interpolation between the k-points): 58 s on 4 vCPUs (Intel Xeon)."]}}